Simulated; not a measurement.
{"formula": "LaSi", "space_group": "Cmcm", "property": "a calculation that gave no result", "of": {"calculation": "magnetocrystalline anisotropy", "settings": {"functional": "r2SCAN", "self-consistent": false}}, "method": {"name": "magnetocrystalline anisotropy, for the crystal as relaxed in r²SCAN", "program": "dft"}, "notes": ["The remaining notes are on the crystal's structure and ground state.", "A crystal with this formula and space group has been made, but this one began from another, predicted structure, and needn't have the same arrangement of atoms.", "r²SCAN can give a metal moments that are too large, or that the real one lacks, and can choose the wrong order."], "structure": {"cell": {"a": 4.559, "b": 11.374, "c": 4}, "sites": [["La", "4c", 0, 0.1426, 0.25], ["Si", "4c", 0, 0.4342, 0.25]], "relaxed_in": "r²SCAN", "starting_structure": "a calculated one from the Alexandria database"}, "ground_state": {"method": "r²SCAN", "program": "dft", "energy_above_hull_meV_per_atom": 0, "magnetic_order": "antiferromagnetic"}, "notes_on_the_results": {"notes": ["The anisotropy is not settled, since the spins' response to spin–orbit coupling could not be solved."]}, "run_times": {"this_calculation": ["r²SCAN single point with force-theorem magnetic anisotropy, stopped by an error (8 atoms, 216 k-points, spin-polarised): 41 s on 16 vCPUs (Intel Xeon)."]}}